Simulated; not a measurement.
{"formula": "SiTe2", "space_group": "P-3m1", "property": "shifts of the vibrations at Γ with pressure", "method": {"name": "harmonic modes at Γ, from force constants by displacements in r²SCAN+rVV10, in cells with 2% less and more volume, with the shape and atoms relaxed", "program": "The DFT code, with our own scripts for the modes and their slopes", "known_error": "In our only test on a metal, Sb, the slope was nearly twice the measured one, while in 14 insulators without moments, half of 62 measured slopes, all under 10 cm⁻¹ per GPa, were met within 0.4."}, "notes": ["A Grüneisen parameter is −d ln ν/d ln V, and a slope is that times the frequency over the bulk modulus, both at zero pressure and 0 K.", "In our tests, two codes' Grüneisen parameters differed by up to 0.15 for lines above 170 cm⁻¹, and mostly by up to 0.4 for those from 90 to 150, and none under 90 was compared. For a line near 90 cm⁻¹ that pressure softens fast, they were −5.9 and −4.4.", "The k-points can move a metal's low modes far: in our tests a denser mesh raised one by half in one metal, and made a large imaginary one real in another.", "The values leave out spin–orbit coupling.", "The remaining notes are on the crystal's structure and ground state.", "A real form can lie above another if it is made at high pressure or temperature. DFT can also misrank two forms, as r²SCAN puts rutile above anatase, and hcp Co above bcc."], "caution": "Some of these results are doubtful; see the notes after them.", "structure": {"cell": {"a": 3.788, "c": 6.74}, "sites": [["Si", "1a", 0, 0, 0], ["Te", "2d", "1/3", "2/3", 0.2386]], "relaxed_in": "r²SCAN+rVV10", "starting_structure": "a calculated one from the Materials Project"}, "values": {"highest_mode_slope_cm-1_per_GPa": 4.9, "highest_mode_gruneisen_parameter": 0.37, "least_gruneisen_parameter_of_modes_from_50_cm-1": 0.37, "modes": [{"frequency_cm-1": 82, "symmetry": "Eg", "allowed_in": "Raman", "gruneisen_parameter": 1.0, "slope_cm-1_per_GPa": 3.3, "kinetic_energy_and_motion": "Te 100%"}, {"frequency_cm-1": 150, "symmetry": "A1g", "allowed_in": "Raman", "gruneisen_parameter": 0.6, "slope_cm-1_per_GPa": 3.6, "kinetic_energy_and_motion": "Te 100%"}, {"frequency_cm-1": 214, "symmetry": "Eu", "allowed_in": "infrared", "gruneisen_parameter": 0.76, "slope_cm-1_per_GPa": 6.5, "kinetic_energy_and_motion": "Si 90%; stretches Si–Te"}, {"frequency_cm-1": 329, "symmetry": "A2u", "allowed_in": "infrared", "gruneisen_parameter": 0.37, "slope_cm-1_per_GPa": 4.9, "kinetic_energy_and_motion": "Si 90%; stretches Si–Te"}], "bulk_modulus_GPa": 25, "percent_change_of_axes_for_1_percent_of_volume": {"a": 0.12, "c": 0.76}}, "ground_state": {"method": "r²SCAN+rVV10", "program": "dft", "energy_above_hull_meV_per_atom": 121, "magnetic_order": "none"}, "notes_on_the_results": {"notes": ["If it's really a metal, free electrons largely hide the infrared lines.", "A separate calculation of its harmonic spectrum, by frozen waves, found no imaginary mode at its own wavevectors.", "The remaining notes are on the crystal's structure and ground state.", "The crystal lies 121 meV per atom above another structure of this formula, one built by analogy with a form of SiS₂, in space group P2_1/c, whose strongest bonds, judged by their lengths, form a three-dimensional network."]}, "run_times": {"this_property": ["r²SCAN+rVV10 relaxation in a fixed cell, 5 runs (3 atoms, 3,000 k-points): from 9 s (1 step) to 13 s (3 steps) on 16 vCPUs (AMD EPYC), summing to 53 s.", "r²SCAN+rVV10 finite-difference Γ-point phonons with their ground state, 3 runs (3 atoms, 2,890 k-points): 49 to 59 s each on 16 vCPUs (AMD EPYC), summing to 2.7 min.", "Together these used 58 vCPU-minutes."]}}